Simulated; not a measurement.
{"subject": "Diffusion of one Ge adatom on Fe(110)", "series": ["Adatoms on Fe(110), in which the adatom changes", "Ge adatoms on metals' bcc (110) faces, in which the substrate's metal changes"], "substrate": "The cell has Fe₆₄ and one adatom, in 9.91 × 9.91 Å at 109°, and is 21.6 Å high. It was cut from the bcc crystal (a = 2.861 Å in RPBE), with close-packed rows along x, and its lowest 32 atoms are held. In RPBE the slab's moments of over 0.3 μB are all parallel. The clean slab was relaxed in each semilocal method, also from one random shake, which found nothing lower by over 0.02 eV. No other reconstruction was tried, whatever the real face does.", "method": {"RPBE": "Plane-wave PAW in the DFT code, with a cutoff of 420 eV (the middle of a smooth one), 3 × 3 k-points centred on Γ, Gaussian smearing of 0.15 eV extrapolated to zero, and a dipole correction. Spin is collinear, with a free moment. Each site and saddle is converged to 0.03 eV/Å on DFT's own forces, and each saddle's DFT curvature along its path is negative or nearly zero, unless a doubt says otherwise. Forces had an SCF tolerance of 1e-6 eV an atom, which is looser than the default. Each energy had the default, and the program's search for lower electronic states. In a magnetic slab that search keeps the order of the slab's moments.", "r²SCAN+rVV10": "Converged in the same way at its own lattice constant (-0.2%), with a cutoff of 510 eV. Its points began at RPBE's, and it had no search of its own for other sites or paths.", "search": "The learned potential PET-OMat-S v1.0.0, corrected to this case's 11 RPBE points, proposed the structures. From 6 unlike places it found 1 site and traced 2 paths between sites, and 2 exchanges with one surface atom, of which DFT followed the lowest if it came within about 0.6 eV of the hops. Every energy here is DFT's, but which sites a saddle joins, and the stability of each point in other directions, rest on that corrected potential. An exchange that DFT didn't follow can still end far below the adatom's lowest site.", "left_out": "The energies have no zero-point or thermal part, and no spin–orbit coupling. The cell is neutral, and the surface has no defects but those named."}, "known_errors": ["Against 87 measured barriers on flat faces, mostly of metals, r²SCAN+rVV10's median error is 26% (0.08 eV), more often too high than too low, which misses our mark of 20%. Between cases that share an adatom or a substrate and differ by over 0.1 eV, it has the right order in 169 of 186 pairs, with a mean error of 47% of the mean difference. The measurements have errors too, and those of different laboratories sometimes differ severalfold. On the 67 that all three have, the median errors are 25% in r²SCAN+rVV10, 26% in PBEsol and 19% in RPBE.", "Against 26 measured adsorption energies of metal atoms, nearly all on metals, r²SCAN+rVV10's median error is 26% (0.53 eV; always guessing the measured median gives 15%), and it binds too strongly in 21. That misses our mark of 10%.", "A harder search from other starts, begun on another potential, was made for 24 random cases of this sort. It changed none of 31 barriers by over 0.03 eV, and 2 more had a value in only one of the searches. Rearranged structures are only met by chance, and it met one over 0.1 eV below the usual search's lowest in 1 of those cases. In one its lowest site was 1.6 eV (20%) higher.", "In 15 random cases on flat metals, two more layers with a finer k-mesh and more vacuum changed barriers by a mean of 0.01 eV (2% of their mean size) and at most 0.03 eV, and adsorption energies by a mean of 0.04 eV (1% or less of their mean size) and at most 0.14 eV. In 1 case the larger cell gave no barrier. In one more the two cells' lowest sites were unlike structures, 2.8 eV apart.", "In 11 random cases on flat metals, a wider cell changed barriers by a mean of 0.01 eV (3% of their mean size) and at most 0.07 eV, and adsorption energies by a mean of 0.04 eV (1% of their mean size) and at most 0.11 eV. In one more the two cells' lowest sites were unlike structures, 1.1 eV apart."], "meanings": "An adsorption energy is from the clean slab and the free atom, and is negative where the atom binds. A barrier for hopping is the highest saddle on the lowest route that was found from the adatom's lowest site to a copy of it, less that site's energy. A structure counts as rearranged, and not as a site, if an atom of the slab has left its place, or if the adatom lies over 2 Å below where it would touch the slab from above (by covalent radii).", "energies_eV": {"barrier for hopping, in the easiest direction": {"RPBE": 0.27, "r²SCAN+rVV10": 0.317}, "adsorption energy": {"RPBE": -4.261, "r²SCAN+rVV10": -4.989}}, "rates_per_second": {"about": "At 25, 100, 250 and 400 °C, for crossing one copy of that saddle from the site that its barrier counts from, by transition-state theory with no tunnelling or recrossing. Every method takes RPBE's prefactors, which treat the adatom alone, on a held slab, as a quantum harmonic oscillator. The prefactors haven't been checked against measurements, and an error of 0.1 eV in a barrier changes a rate 49-fold at 25 °C and 5.6-fold at 400 °C.", "hopping, in the easiest direction": {"prefactor": "2.5e12, 2.5e12, 2.5e12, 2.5e12 (from vibrations of 2.1, 3.6 and 5.2 THz at the site, and 2.9 and 5.4 THz across the saddle)", "RPBE": "6.8e7, 5.6e8, 6.2e9, 2.4e10", "r²SCAN+rVV10": "1.1e7, 1.3e8, 2.2e9, 1.0e10"}}, "routes_in_RPBE": {"barrier for hopping, in the easiest direction": "Routes of this height span the whole plane. On the corrected potential one of them has 1 move, of 2.5 Å, and advances by (0.8, -2.3) Å."}, "sites_and_saddles_in_RPBE": {"lowest site": {"place": "a long bridge (the lattice's own site)", "nearest_neighbours_A": "2 Fe at 2.37, 2 Fe at 2.64", "height_over_the_clean_slab's_outermost_atom_A": 1.77, "most_displaced_atom_of_the_slab": "Fe, by 0.10 Å", "adatom's_Bader_charge_e": -0.1, "adatom's_Hirshfeld_moment_muB_along_the_top_layer's": -0.21, "change_in_the_work_function_eV": 0.0, "atoms_around_the_adatom_A": "Ge 0.00 0.00 0.00; Fe -0.87 -1.24 -1.82; Fe 0.87 1.24 -1.82; Fe 1.62 -1.14 -1.74; Fe -1.62 1.14 -1.74; Fe 0.00 0.00 -3.81; Fe 3.31 1.17 -1.76; Fe 0.00 -3.52 -1.76; Fe 0.00 3.52 -1.76; Fe -3.32 -1.17 -1.76"}, "saddle of the hop": {"energy_over_the_lowest_site_eV": 0.27, "place": "a short bridge", "nearest_neighbours_A": "2 Fe at 2.35", "height_over_the_clean_slab's_outermost_atom_A": 1.88, "most_displaced_atom_of_the_slab": "Fe, by 0.10 Å", "adatom's_Bader_charge_e": -0.05, "adatom's_Hirshfeld_moment_muB_along_the_top_layer's": -0.24, "change_in_the_work_function_eV": -0.01, "adatom's_rough_share_of_the_motion_along_the_path": 0.97, "atoms_around_the_adatom_A": "Ge 0.00 0.00 0.00; Fe 1.30 0.00 -1.96; Fe -1.30 0.00 -1.96; Fe -0.41 -2.28 -1.81; Fe 0.41 2.28 -1.81; Fe 2.08 -2.32 -1.88; Fe -2.08 2.33 -1.88; Fe 0.41 -1.17 -3.92; Fe -0.41 1.18 -3.92; Fe -2.88 -2.32 -1.88; Fe 2.88 2.32 -1.88; Fe 3.72 -0.01 -1.87; Fe -3.72 0.01 -1.87"}}, "clean_surface": {"work_function_eV": {"RPBE": 4.62, "r²SCAN+rVV10": 4.99}, "top_layer's_d_band_centre_from_the_Fermi_level_eV": {"RPBE": {"Fe": -0.7}}, "largest_Hirshfeld_moment_of_an_atom_muB": {"RPBE": 2.73, "r²SCAN+rVV10": 2.88}}, "free_atom": {"moment_muB": {"RPBE": 2.0, "r²SCAN+rVV10": 2.0}}, "run_times": ["r²SCAN+rVV10 relaxation of a bulk metal in the DFT code (1 atoms): 10 s on 8 vCPUs (AMD EPYC).", "r²SCAN+rVV10 relaxation of a clean slab (64 atoms): 313 s on 16 vCPUs (AMD EPYC).", "RPBE relaxation of a bulk metal in the DFT code (1 atoms): 7 s on 8 vCPUs (AMD EPYC).", "RPBE relaxation of a clean slab, 2 runs (64 atoms): 170 to 349 s each on 16 vCPUs (Intel Xeon).", "search for sites and paths on the learned potential PET-OMat-S v1.0.0 (65 atoms): 142 s on 8 vCPUs (AMD EPYC).", "RPBE single points that steer the search in the DFT code, 3 runs (65 atoms): 12 to 15 s each on one H100.", "search for sites and paths on the learned potential PET-OMat-S v1.0.0, corrected to the DFT points so far, 2 runs (65 atoms): 226 to 246 s each on 8 vCPUs (AMD EPYC).", "RPBE points that settle a minimum, and its search for lower states, in the DFT code (65 atoms): 32 s on one H100.", "RPBE points that settle a saddle, and its search for lower states, in the DFT code (65 atoms): 38 s on one H100.", "RPBE single point of a clean slab, with the search for lower states, in the DFT code (64 atoms): 142 s on 16 vCPUs (AMD EPYC).", "RPBE states of a free atom in the DFT code (1 atoms): 73 s on 8 vCPUs (AMD EPYC 9755).", "RPBE single points for the adatom's vibrations in the DFT code, 2 runs (65 atoms): 28 s each on one H100.", "r²SCAN+rVV10 single point of a clean slab, with the search for lower states, in the DFT code (64 atoms): 958 s on 16 vCPUs (Intel Xeon).", "r²SCAN+rVV10 states of a free atom in the DFT code (1 atoms): 141 s on 8 vCPUs (AMD EPYC).", "r²SCAN+rVV10 points that settle a minimum, and its search for lower states, in the DFT code (65 atoms): 46 s on one H100.", "r²SCAN+rVV10 points that settle a saddle, and its search for lower states, in the DFT code (65 atoms): 83 s on one H100."]}